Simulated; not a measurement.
{"formula": "Ag6RuF12", "space_group": "R-3", "property": "relaxed structure and formation energy", "method": {"name": "r²SCAN", "program": "dft", "known_error": "On oxides and halides in our tests, it missed measured formation enthalpies by 0.07 eV per atom and volumes by 1% on average. Its competing phases and elements may have used any of our builds. Put on one zero, their energies agreed within 0.13 meV per atom in nine of ten, but about one magnetic run in fifty ended in another state."}, "notes": ["A learned potential took the relaxation's first steps, and DFT finished it. No distortion of lower symmetry was looked for, except any that an order of spins or orbitals brings, so the crystal may be unstable against one.", "The hull is built from a list of measured and predicted phases of these elements, in the same method. Most of those were relaxed by a learned potential and then loosely by DFT, which in a few left the potential's cell as it was.", "In our tests the cohesive energies of 22 transition metals missed by 0.4 eV per atom on average, and a compound carries its elements' errors in proportion.", "A label such as F1 counts that element's sites, in the structure's order.", "The formation energy is relative to fcc Ag, hcp Ru and F₂ molecules.", "Our list of phases has no other structure of this formula, so none was compared.", "Its gap is called direct or indirect in the zone of the magnetic cell, which is twice as large as the crystal's primitive cell and folds its bands.", "The calculation leaves out spin–orbit coupling, which is strong on Ru, and can change or remove the moments, and with them the order and any gap.", "r²SCAN can choose the wrong magnetic order, or give one to a crystal that really has none."], "caution": "Some of these results are doubtful; see the notes after them.", "values": {"formation_energy_eV_per_atom": -1.468, "energy_above_hull_meV_per_atom": 12, "cohesive_energy_eV_per_atom": 3.26, "band_gap_eV": 0.22, "gap_is_direct": true, "least_direct_gap_eV": 0.22, "density_g_per_cm3": 5.65, "volume_Å3_per_atom": 15.11, "magnetic_order": "antiferromagnetic", "kind_of_order_is_decided_in_this_method": true, "net_moment_μB_per_formula_unit": 0.0, "dimensions_of_bonding": 3, "is_polar": false, "nearest_neighbours_Å": {"Ru–F": 1.91, "Ag–F": 2.18}, "neighbours": {"Ag": "7 F at 2.18 to 2.76 Å", "Ru": "6 F at 1.91 Å [RuF₆ octahedron]", "F1": "4 Ag at 2.18 to 2.48 Å", "F2": "1 Ru at 1.91 Å and 3 Ag (1 at 2.54, 1 at 2.72 and 1 at 2.76 Å)"}, "shortest_distances_of_other_pairs_Å": {"Ag–Ag": 3.56, "Ag–Ru": 3.77}, "lowest_mixture_of_other_formulas": [{"formula": "AgRuF6", "space_group": "R-3", "share_of_atoms": 0.421, "formation_energy_eV_per_atom": -1.849, "structure_is_from": "Alexandria"}, {"formula": "Ag3F4", "space_group": "I-42d", "share_of_atoms": 0.368, "formation_energy_eV_per_atom": -1.241, "structure_is_by_analogy": true}, {"formula": "AgF", "space_group": "P6_3/mmc", "share_of_atoms": 0.21, "formation_energy_eV_per_atom": -1.159, "structure_is_from": "our own calculations"}], "energy_above_that_mixture_meV_per_atom": 12}, "structure": {"cell": {"a": 10.084, "c": 9.777}, "sites": [["Ag", "18f", 0.0348, 0.2475, 0.6466], ["Ru", "3a", 0, 0, 0], ["F", "18f", 0.0159, 0.2261, 0.3943], ["F", "18f", 0.0526, 0.1772, 0.8924]], "relaxed_in": "r²SCAN", "before_relaxation": {"source": "a calculated one from the Alexandria database", "space_group": "R-3", "cell": {"a": 10.302, "c": 10.012}, "sites": [["Ag", "18f", 0.035, 0.2454, 0.6467], ["Ru", "3a", 0, 0, 0], ["F", "18f", 0.0162, 0.2279, 0.3937], ["F", "18f", 0.0469, 0.1743, 0.893]]}}, "notes_on_the_results": {"notes": ["Through its 7 F, Ag shares edges with 8 Ag and 1 Ru, and corners with 2 Ag and 1 Ru. Through its 6 F, Ru shares edges with 6 Ag, and corners with 6 Ag.", "The AgF in the mixture lies 20 meV per atom below a measured form, which is in space group Fm-3m (COD 9008598).", "The relaxed crystal is itself among the listed phases, one from Alexandria.", "Without a U, the gap in r²SCAN of a compound with moments on an open d shell can be several times too narrow."]}, "run_times": {"relaxation_and_ground_state": ["The learned potential PET-MAD, first guess at the structure, which DFT may not use (19 atoms): 14 s on 4 vCPUs (AMD EPYC).", "r²SCAN single point, 2 runs (19 atoms): 14 s (5×5×5 k-mesh, light settings) and 20 s (54 k-points, spin-polarised) on 4 vCPUs (AMD EPYC).", "r²SCAN single point, 23 runs (spin-polarised, light settings): from 9 s (19 atoms, 128 k-points) to 76 s (19 atoms, 5×5×5 k-mesh) on 16 vCPUs (AMD EPYC), summing to 12 min.", "r²SCAN relaxation, 5 runs (spin-polarised): from 17 s (19 atoms, 162 k-points, 2 steps) to 58 s (38 atoms, 162 k-points, 5 steps) on 16 vCPUs (AMD EPYC), summing to 2.6 min.", "r²SCAN single point with band energies, 2 runs (38 atoms, 162 k-points, spin-polarised): 68 s (bands at 42 k-points) and 80 s (bands at 51 k-points) on 16 vCPUs (AMD EPYC).", "Together these used 4.6 vCPU-hours."]}}